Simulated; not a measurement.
{"material": "amorphous HfAl₂O₅", "defect": "interstitial C", "method": "These results are calculated by density functional theory, in the hybrid HSE06 unless a key names another functional. The film is modelled by 6 periodic cells, with no surface, which were chosen from 8 for a low energy and a wide gap. First the learned potential PET-MAD-S 1.6 quenched them from the melt at about 70 K/ps, with springs to keep hot anions from pairing. r²SCAN then aged each by keeping whichever of over 100 local disturbances lowered it, and r²SCAN+rVV10 relaxed it to zero stress. Plain r²SCAN then relaxed its atoms once more. Each site is a random hollow of a cell. The film only relaxes about the defect, and isn't melted or annealed with it, so an impurity that was there during growth may be bonded otherwise. The search can move the defect by a bond or more, and to another place at each charge. Our plane-wave PAW DFT code relaxed each charge at fixed volume and spin, first in r²SCAN (500 eV) from distorted starts and from the neighbouring charges' structures, and then in HSE06 (450 eV) from the best of those, at the k-point (¼, ¼, ¼), with Γ too for the band edges. Spin–orbit coupling and zero-point motion are left out. Charged cells have Kumagai and Oba's correction, and vertical levels that of Gake et al., both in our own code, with the film's dielectric constants from perturbation theory in r²SCAN, at Γ in one to three of its cells.", "known_error": "In our tests, mostly on vacancies, H and main-group guests in oxides and nitrides, a site's thermodynamic level in HSE06 moved by 0.05 eV in VASP at the same structures (root mean square), by 0.2 in a cell four times as large, and by 0.2 with 60% more starts, which moved a mean of six sites by 0.1. Most hardly moved, and a few by 1 eV or more. Those starts moved HSE06's vertical levels by 0.4 eV, and formation energies in both HSE06 and r²SCAN by 0.2, apart from two sites in Si₃N₄. Where we compared them, HSE06's gaps of such cells lay from about 1.5 eV under measured ones (SiO₂ and AlN) to about 1 over (Nb₂O₅), so whether a level near an edge is in a real film's gap isn't settled.", "check_against_measurements": "In HSE06, eleven vertical levels in amorphous oxides were 0.9 eV from measured absorption, photoemission and detrapping energies (root mean square), which misses our bar of 0.6, though an absorption also has the attraction that these leave out. The error in a change was 1.2 eV, against 2.1 for predicting none. HSE06's thermodynamic levels in two silicate glasses failed against redox potentials in melts: under 80% of pairs were in order, and changes were worse than predicting none. A melt compensates each charge and these cells don't, and the errors follow the defect's charge, by about 1 eV for each unit.", "definitions": "A level is the Fermi level at which two relaxed charges are equal in energy, whatever barrier lies between them. A vertical level keeps the atoms of its first charge, and has no attraction between electron and hole. Each method's edges are its own highest filled and lowest empty levels of the same cell with nothing added. They can be tail states, and they and the film's own traps can lie on the miscoordinated atoms that a fast quench leaves. U is the level at which a charge gains an electron less that at which it loses one. It is given only at sites where every carrier is on or beside the defect, and the spin on the C changes in both steps with no bond between anions made or broken, so its mean needn't be the difference of the mean levels. A carrier counts as spread if under about half of it lies in a sphere of 15 atoms' volume. So small a cell can't hold a shallow, hydrogen-like state. A state with no unpaired electron is spin-restricted. Each method has its own state of each charge, which is the lowest that it found, except that one with a spread carrier has to be 0.7 eV lower to count, and one with a carrier trapped elsewhere 0.5 eV. Charges that weren't tried can be lower, as the film itself can trap further carriers. A bond is any contact within 0.45 Å of the covalent radii's sum that no third atom bridges at over 80°. Formation energies have the Fermi level at the method's own valence edge, and exchange atoms with graphite. They leave out what the glass itself gained, where undoing the defect shows a gain. If the C held all the change, its formal valence would be the charge. An atom's spin or share is that in its Voronoi cell.", "charges_tried": ["+4", "+3", "+2", "+1", "0", "−1", "−2", "−3", "−4"], "site": "4 of 6", "place_angstrom": [9.53, 8.86, 9.84], "the_host_cells_atoms_by_number_of_bonds_in_r2scan": {"Al": {"4": 11, "5": 14, "6": 3}, "Hf": {"5": 1, "6": 5, "7": 7, "8": 1}, "O": {"3": 56, "4": 14}}, "structure_before_relaxing_made_from_the_r2scan_host": {"lattice_angstrom": [[10.934, -0.14, -0.253], [-0.141, 10.723, 0.307], [-0.256, 0.307, 10.741]], "positions_angstrom": {"Al1": [0.9, 2.64, 5.91], "Al2": [6.84, 1.38, 4.79], "Al3": [3.0, 7.56, 7.32], "Al4": [10.13, 5.94, 3.9], "Al5": [8.46, 6.09, 8.1], "Al6": [3.9, 10.09, 0.85], "Al7": [1.89, 6.0, 2.63], "Al8": [7.35, 5.9, 5.12], "Al9": [3.39, 3.3, 1.44], "Al10": [8.33, 7.01, 1.86], "Al11": [2.04, 9.38, 3.43], "Al12": [5.08, 3.22, 9.23], "Al13": [4.95, 5.26, 10.71], "Al14": [5.94, 6.22, 2.27], "Al15": [8.97, 0.22, 1.01], "Al16": [9.82, 8.04, 5.86], "Al17": [10.55, 1.04, 7.69], "Al18": [1.89, 9.73, 9.58], "Al19": [10.2, 8.96, 8.16], "Al20": [4.28, 7.53, 0.59], "Al21": [4.8, 0.83, 2.6], "Al22": [3.01, 4.69, 5.43], "Al23": [5.06, 3.91, 3.64], "Al24": [5.84, 6.25, 7.98], "Al25": [6.7, 0.94, -0.03], "Al26": [0.56, 5.75, 6.93], "Al27": [4.24, 2.04, 6.36], "Al28": [8.37, 3.32, 3.87], "Hf29": [4.0, 7.22, 4.4], "Hf30": [5.2, 9.39, 6.72], "Hf31": [0.33, 3.38, 2.32], "Hf32": [2.12, 2.41, 9.11], "Hf33": [7.44, 0.82, 7.65], "Hf34": [1.56, 6.05, 10.22], "Hf35": [10.25, 0.5, 3.95], "Hf36": [8.27, 3.82, 0.59], "Hf37": [10.69, 8.16, 0.79], "Hf38": [6.69, 8.68, 10.14], "Hf39": [0.94, 0.61, 0.81], "Hf40": [10.09, 3.58, 8.93], "Hf41": [7.44, 9.19, 4.22], "Hf42": [1.86, 10.45, 6.56], "O43": [3.47, 10.21, 2.67], "O44": [1.66, 6.58, 8.1], "O45": [9.22, 10.41, 8.23], "O46": [0.13, 1.85, 9.86], "O47": [1.21, 11.11, 8.51], "O48": [4.93, 4.64, 1.82], "O49": [6.63, 3.05, 3.89], "O50": [6.11, 0.31, 3.58], "O51": [8.25, 7.4, 5.01], "O52": [1.39, 4.44, 6.02], "O53": [7.1, 5.65, 6.84], "O54": [1.16, 10.37, 4.58], "O55": [1.91, 2.19, 1.54], "O56": [6.97, 10.4, 6.09], "O57": [7.01, 7.81, 2.64], "O58": [2.44, 1.8, 5.98], "O59": [3.19, 5.27, 3.77], "O60": [5.22, 0.73, 0.87], "O61": [6.11, 3.84, 10.69], "O62": [9.22, 3.45, 2.39], "O63": [10.06, 10.07, 0.39], "O64": [6.19, 1.78, 9.06], "O65": [8.75, 7.68, 0.3], "O66": [9.27, 7.61, 7.56], "O67": [0.29, 8.8, 9.83], "O68": [1.02, 6.71, 1.07], "O69": [3.43, 6.35, 10.47], "O70": [-0.01, 1.0, 6.14], "O71": [8.74, 4.92, 4.53], "O72": [2.76, 9.15, 8.17], "O73": [6.19, 1.91, 6.39], "O74": [0.29, 9.06, 6.97], "O75": [4.41, 7.23, 2.35], "O76": [7.53, 10.19, 0.2], "O77": [0.53, 2.8, 7.7], "O78": [6.3, 9.81, 8.47], "O79": [2.5, 0.6, 10.35], "O80": [4.18, 0.24, 6.24], "O81": [8.42, 4.79, 9.39], "O82": [3.49, 6.19, 6.14], "O83": [5.21, 9.02, 0.2], "O84": [3.61, 3.36, 10.44], "O85": [7.11, 7.07, 8.9], "O86": [5.04, 4.98, 8.83], "O87": [10.49, 1.15, 1.88], "O88": [10.36, 3.62, 0.23], "O89": [-0.1, 6.77, 5.61], "O90": [3.15, 8.67, 5.77], "O91": [0.32, 2.59, 4.22], "O92": [8.98, 2.14, 7.96], "O93": [8.61, 1.71, 4.59], "O94": [10.08, 5.15, 7.61], "O95": [7.62, 5.42, 1.79], "O96": [0.99, 9.52, 2.05], "O97": [8.11, 1.76, 0.65], "O98": [5.64, 8.34, 5.02], "O99": [4.2, 2.47, 2.83], "O100": [4.32, 3.54, 5.32], "O101": [2.15, 4.62, 1.44], "O102": [9.31, 9.54, 5.07], "O103": [4.77, 7.62, 7.74], "O104": [9.88, 7.18, 2.62], "O105": [5.92, 6.62, 0.36], "O106": [5.86, 5.68, 4.08], "O107": [2.15, 7.62, 3.52], "O108": [1.23, 4.25, 9.55], "O109": [3.85, 2.57, 8.04], "O110": [8.52, 10.3, 2.91], "O111": [0.46, 5.19, 3.32], "O112": [2.63, 8.92, 11.02], "C113": [9.53, 8.86, 9.84]}}, "gap_in_hse06_ev": 5.54, "gap_in_r2scan_ev": 4.41, "levels": [{"charges": "+4/+3", "above_valence_edge_in_hse06_ev": 3.1, "below_conduction_edge_in_hse06_ev": 2.44, "above_valence_edge_in_r2scan_ev": 2.2}, {"charges": "+3/+2", "above_valence_edge_in_hse06_ev": 2.32, "below_conduction_edge_in_hse06_ev": 3.22, "above_valence_edge_in_r2scan_ev": 1.43}, {"charges": "+2/+1", "above_valence_edge_in_hse06_ev": 3.19, "below_conduction_edge_in_hse06_ev": 2.34, "above_valence_edge_in_r2scan_ev": 2.19}, {"charges": "+1/0", "above_valence_edge_in_hse06_ev": 3.13, "below_conduction_edge_in_hse06_ev": 2.41, "above_valence_edge_in_r2scan_ev": 2.33}, {"charges": "0/−1", "above_valence_edge_in_hse06_ev": 3.79, "below_conduction_edge_in_hse06_ev": 1.74, "above_valence_edge_in_r2scan_ev": 2.84}, {"charges": "−1/−2", "above_valence_edge_in_hse06_ev": 3.64, "below_conduction_edge_in_hse06_ev": 1.89, "above_valence_edge_in_r2scan_ev": 2.84}, {"charges": "−2/−3", "above_valence_edge_in_hse06_ev": 3.88, "below_conduction_edge_in_hse06_ev": 1.65, "above_valence_edge_in_r2scan_ev": 2.94}, {"charges": "−3/−4", "above_valence_edge_in_hse06_ev": 4.17, "below_conduction_edge_in_hse06_ev": 1.37, "above_valence_edge_in_r2scan_ev": 3.35}, {"charges": "+4/+2", "above_valence_edge_in_hse06_ev": 2.71, "below_conduction_edge_in_hse06_ev": 2.83, "above_valence_edge_in_r2scan_ev": 1.82}, {"charges": "+2/0", "above_valence_edge_in_hse06_ev": 3.16, "below_conduction_edge_in_hse06_ev": 2.38, "above_valence_edge_in_r2scan_ev": 2.26}, {"charges": "0/−2", "above_valence_edge_in_hse06_ev": 3.72, "below_conduction_edge_in_hse06_ev": 1.82, "above_valence_edge_in_r2scan_ev": 2.84}], "vertical_levels": [{"from_charge": "+4", "to_charge": "+3", "above_valence_edge_in_hse06_ev": 4.85, "below_conduction_edge_in_hse06_ev": 0.69}, {"from_charge": "+3", "to_charge": "+4", "above_valence_edge_in_hse06_ev": 0.79, "below_conduction_edge_in_hse06_ev": 4.75}, {"from_charge": "+3", "to_charge": "+2", "above_valence_edge_in_hse06_ev": 4.97, "below_conduction_edge_in_hse06_ev": 0.57}, {"from_charge": "+2", "to_charge": "+1", "above_valence_edge_in_hse06_ev": 5.36, "below_conduction_edge_in_hse06_ev": 0.17}, {"from_charge": "+1", "to_charge": "+2", "above_valence_edge_in_hse06_ev": 1.41, "below_conduction_edge_in_hse06_ev": 4.13}, {"from_charge": "+1", "to_charge": "0", "above_valence_edge_in_hse06_ev": 5.09, "below_conduction_edge_in_hse06_ev": 0.44}, {"from_charge": "0", "to_charge": "+1", "above_valence_edge_in_hse06_ev": 1.28, "below_conduction_edge_in_hse06_ev": 4.25}, {"from_charge": "−1", "to_charge": "0", "above_valence_edge_in_hse06_ev": 1.82, "below_conduction_edge_in_hse06_ev": 3.71}, {"from_charge": "−1", "to_charge": "−2", "above_valence_edge_in_hse06_ev": 4.78, "below_conduction_edge_in_hse06_ev": 0.76}, {"from_charge": "−2", "to_charge": "−1", "above_valence_edge_in_hse06_ev": 2.46, "below_conduction_edge_in_hse06_ev": 3.08}, {"from_charge": "−3", "to_charge": "−2", "above_valence_edge_in_hse06_ev": 1.9, "below_conduction_edge_in_hse06_ev": 3.64}, {"from_charge": "−3", "to_charge": "−4", "above_valence_edge_in_hse06_ev": 5.52, "below_conduction_edge_in_hse06_ev": 0.02}, {"from_charge": "−4", "to_charge": "−3", "above_valence_edge_in_hse06_ev": 2.54, "below_conduction_edge_in_hse06_ev": 3.0}], "u_by_charge_in_hse06_ev": {"+3": -0.78, "+2": 0.87, "+1": -0.06, "0": 0.66, "−1": -0.15, "−2": 0.24, "−3": 0.29}, "states_in_hse06": [{"charge": "+4", "unpaired_electrons": 0, "lowest_of_the_charges_tried_at_fermi_levels": "below 2.71 eV", "formation_energy_in_r2scan_ev": -3.7, "correction_included_in_hse06_ev": 2.37, "bonds_of_the_added_C": "O at 1.25, O at 1.29, O at 1.29 Å", "unpaired_electrons_tried_in_either_method": [0], "starts": {"HSE06": 1, "r²SCAN": 14}, "largest_force_ev_per_angstrom": 0.027, "relaxed_positions_of_atoms_that_moved_over_0.15_angstrom": {"Al15": [8.79, 1.51, 2.22], "Hf35": [10.66, 0.46, 4.14], "Hf36": [8.22, 3.95, 0.5], "Hf38": [6.61, 8.5, 9.99], "Hf42": [2.03, 10.38, 6.64], "O54": [1.36, 10.35, 4.61], "O62": [9.14, 3.32, 2.4], "O63": [9.69, 10.09, 0.55], "O67": [0.17, 8.95, 9.86], "O70": [-0.13, 1.19, 6.21], "O74": [0.19, 9.24, 6.86], "O82": [3.69, 6.19, 6.23], "O87": [10.53, 1.16, 2.09], "O93": [8.58, 1.54, 4.05], "O96": [0.84, 9.56, 2.02], "O97": [7.94, 1.87, 0.77], "O102": [9.34, 9.55, 4.61], "O103": [4.85, 7.68, 7.88], "O110": [8.28, 10.36, 2.24], "C113": [8.27, 10.49, 11.73]}}, {"charge": "+3", "unpaired_electrons": 1, "carriers": "on or beside the defect", "formation_energy_in_r2scan_ev": -1.5, "correction_included_in_hse06_ev": 1.35, "bonds_of_the_added_C": "O at 1.33, O at 1.36, O at 1.36 Å", "atoms_with_most_spin": [{"atom": "C113", "spin": 0.6}, {"atom": "O63", "spin": 0.1, "from_the_added_atom_angstrom": 1.3, "bonds": "C at 1.33, Hf at 2.17, Hf at 2.22 Å"}], "other_minima": [{"uncorrected_energy_over_this_in_hse06_ev": 1.46, "unpaired_electrons": 1}], "unpaired_electrons_tried_in_either_method": [1], "starts": {"HSE06": 2, "r²SCAN": 22}, "largest_force_ev_per_angstrom": 0.009, "relaxed_positions_of_atoms_that_moved_over_0.15_angstrom": {"Al1": [1.0, 2.73, 5.99], "Al15": [8.77, 1.47, 2.2], "Hf35": [10.66, 0.47, 4.14], "Hf36": [8.22, 3.94, 0.5], "Hf38": [6.63, 8.5, 10.0], "Hf39": [0.78, 0.66, 0.82], "Hf42": [2.03, 10.39, 6.65], "O54": [1.37, 10.36, 4.62], "O62": [9.13, 3.3, 2.38], "O63": [9.75, 10.09, 0.63], "O65": [8.75, 7.56, 0.17], "O67": [0.19, 8.94, 9.86], "O70": [-0.09, 1.17, 6.21], "O74": [0.21, 9.22, 6.89], "O76": [7.56, 10.03, 0.23], "O82": [3.69, 6.2, 6.22], "O87": [10.53, 1.18, 2.11], "O91": [0.44, 2.67, 4.28], "O93": [8.59, 1.56, 4.07], "O97": [7.95, 1.86, 0.74], "O102": [9.37, 9.55, 4.66], "O103": [4.85, 7.68, 7.86], "O110": [8.23, 10.39, 2.38], "C113": [8.29, 10.19, 11.9]}}, {"charge": "+2", "unpaired_electrons": 0, "carriers": "on or beside the defect", "lowest_of_the_charges_tried_at_fermi_levels": "above 2.71 eV and below 3.16 eV", "formation_energy_in_r2scan_ev": -0.06, "correction_included_in_hse06_ev": 0.69, "bonds_of_the_added_C": "O at 1.26, O at 1.31, Al at 2.04 Å", "other_minima": [{"uncorrected_energy_over_this_in_hse06_ev": 0.06, "unpaired_electrons": 0}], "unpaired_electrons_tried_in_either_method": [0, 2], "starts": {"HSE06": 2, "r²SCAN": 38}, "largest_force_ev_per_angstrom": 0.032, "relaxed_positions_of_atoms_that_moved_over_0.15_angstrom": {"Al4": [9.97, 6.05, 3.9], "Al7": [1.81, 5.98, 2.79], "Al13": [4.8, 5.26, 10.56], "Al15": [8.91, 1.3, 1.71], "Al22": [3.21, 4.75, 5.6], "Al24": [5.64, 6.21, 7.7], "Al28": [8.4, 3.24, 4.02], "Hf32": [2.16, 2.49, 9.24], "Hf34": [1.49, 6.29, 9.98], "Hf35": [10.3, 0.53, 4.14], "Hf36": [8.16, 3.95, 0.56], "Hf37": [10.69, 7.99, 0.76], "Hf38": [6.62, 8.49, 9.92], "O44": [1.73, 6.61, 7.94], "O50": [5.92, 0.22, 3.73], "O51": [8.37, 7.31, 4.83], "O52": [1.56, 4.48, 6.1], "O55": [1.95, 2.2, 1.38], "O57": [7.01, 7.98, 2.58], "O59": [3.12, 5.45, 4.0], "O61": [6.14, 4.1, 10.43], "O62": [9.11, 3.04, 2.44], "O63": [9.89, 9.99, 0.22], "O68": [0.94, 6.57, 1.0], "O76": [7.71, 10.23, 0.04], "O77": [0.65, 2.86, 7.78], "O81": [8.55, 4.92, 9.45], "O82": [3.99, 6.18, 6.31], "O85": [6.99, 6.93, 8.78], "O86": [4.84, 5.01, 8.68], "O87": [10.68, 1.11, 2.06], "O88": [10.21, 3.37, 0.33], "O93": [8.64, 1.77, 4.95], "O96": [0.83, 9.5, 1.98], "O97": [7.58, 2.0, 0.84], "O98": [5.76, 8.25, 5.09], "O101": [2.13, 4.51, 1.84], "O102": [9.38, 9.46, 4.92], "O103": [4.83, 7.81, 7.91], "O108": [1.2, 4.39, 9.71], "O110": [8.32, 10.85, 3.24], "O111": [0.25, 5.24, 3.3], "C113": [8.6, 10.94, 11.28]}}, {"charge": "+1", "unpaired_electrons": 1, "carriers": "on or beside the defect", "formation_energy_in_r2scan_ev": 2.13, "correction_included_in_hse06_ev": 0.25, "bonds_of_the_added_C": "O at 1.40, O at 1.42, Hf at 2.48 Å", "atoms_with_most_spin": [{"atom": "C113", "spin": 0.66}], "other_minima": [{"uncorrected_energy_over_this_in_hse06_ev": 0.66, "unpaired_electrons": 1}], "unpaired_electrons_tried_in_either_method": [1], "starts": {"HSE06": 2, "r²SCAN": 41}, "largest_force_ev_per_angstrom": 0.017, "relaxed_positions_of_atoms_that_moved_over_0.15_angstrom": {"Al1": [1.04, 2.7, 5.96], "Al7": [1.91, 5.9, 2.74], "Al9": [3.17, 3.0, 1.42], "Al11": [2.0, 9.34, 3.27], "Al13": [4.74, 5.21, 10.73], "Al15": [8.69, 1.45, 2.24], "Al18": [1.87, 9.93, 9.68], "Al19": [10.2, 8.85, 8.35], "Al22": [3.15, 4.74, 5.53], "Al25": [6.78, 0.79, 0.0], "Al28": [8.26, 3.44, 3.89], "Hf34": [1.41, 6.21, 9.99], "Hf35": [10.69, 0.44, 4.1], "Hf36": [8.17, 3.94, 0.49], "Hf37": [10.8, 7.89, 0.66], "Hf38": [6.67, 8.51, 10.07], "Hf39": [0.36, 0.46, 0.69], "Hf42": [2.01, 10.37, 6.68], "O44": [1.75, 6.53, 7.94], "O46": [-0.02, 1.81, 9.74], "O47": [1.34, 11.24, 8.46], "O54": [1.36, 10.28, 4.64], "O55": [1.68, 1.95, 1.31], "O61": [6.07, 3.96, 10.59], "O62": [9.09, 3.3, 2.39], "O63": [11.3, 9.41, -0.73], "O66": [9.11, 7.72, 7.46], "O67": [-0.16, 7.54, 9.73], "O68": [1.18, 6.57, 1.19], "O69": [3.29, 6.35, 10.54], "O72": [2.6, 9.07, 8.31], "O76": [7.81, 10.11, 0.14], "O79": [2.63, 0.67, 10.3], "O80": [4.28, 0.2, 6.45], "O82": [3.77, 6.21, 6.21], "O87": [10.45, 1.15, 2.12], "O88": [10.23, 3.44, 0.25], "O90": [3.28, 8.66, 5.91], "O93": [8.55, 1.58, 4.11], "O96": [0.73, 9.53, 2.08], "O97": [7.84, 1.9, 0.81], "O101": [2.11, 4.32, 1.82], "O102": [9.37, 9.57, 4.73], "O103": [4.85, 7.7, 7.9], "O108": [1.15, 4.3, 9.68], "O110": [8.27, 10.36, 2.34], "C113": [8.6, 10.47, 11.8]}}, {"charge": "0", "unpaired_electrons": 0, "carriers": "on or beside the defect", "lowest_of_the_charges_tried_at_fermi_levels": "above 3.16 eV and below 3.72 eV", "formation_energy_in_r2scan_ev": 4.46, "bonds_of_the_added_C": "O at 1.52, O at 1.58, Hf at 2.65 Å", "other_minima": [{"uncorrected_energy_over_this_in_hse06_ev": 0.21, "unpaired_electrons": 0}], "unpaired_electrons_tried_in_either_method": [0, 2], "starts": {"HSE06": 2, "r²SCAN": 41}, "largest_force_ev_per_angstrom": 0.024, "relaxed_positions_of_atoms_that_moved_over_0.15_angstrom": {"Hf34": [1.36, 6.08, 10.22], "Hf40": [10.23, 3.57, 8.81], "O68": [1.16, 6.83, 1.18], "O81": [8.61, 4.85, 9.46], "O88": [10.28, 3.49, 0.13], "O94": [10.01, 5.1, 7.44], "C113": [9.78, 5.23, 10.44]}}, {"charge": "−1", "unpaired_electrons": 1, "carriers": "on or beside the defect", "formation_energy_in_r2scan_ev": 7.3, "correction_included_in_hse06_ev": 0.07, "bonds_of_the_added_C": "O at 1.38, Hf at 2.36, Hf at 2.37, Hf at 2.42 Å", "atoms_with_most_spin": [{"atom": "C113", "spin": 0.58}, {"atom": "O88", "spin": 0.15, "from_the_added_atom_angstrom": 1.4, "bonds": "C at 1.38, Hf at 2.11, Hf at 2.47 Å"}], "other_minima": [{"uncorrected_energy_over_this_in_hse06_ev": 0.08, "unpaired_electrons": 1}], "unpaired_electrons_tried_in_either_method": [1, 3], "starts": {"HSE06": 2, "r²SCAN": 36}, "largest_force_ev_per_angstrom": 0.03, "relaxed_positions_of_atoms_that_moved_over_0.15_angstrom": {"Hf34": [1.37, 5.9, 10.45], "O68": [1.21, 6.86, 1.28], "O81": [8.2, 4.5, 9.18], "O88": [10.47, 5.47, -0.8], "O94": [9.98, 5.04, 7.38], "C113": [10.19, 4.79, 10.9]}}, {"charge": "−2", "unpaired_electrons": 0, "carriers": "on or beside the defect", "lowest_of_the_charges_tried_at_fermi_levels": "above 3.72 eV and below 3.88 eV", "formation_energy_in_r2scan_ev": 10.14, "correction_included_in_hse06_ev": 0.43, "bonds_of_the_added_C": "O at 1.46, Hf at 2.21, Hf at 2.28, Hf at 2.37 Å", "other_minima": [{"uncorrected_energy_over_this_in_hse06_ev": 0.19, "unpaired_electrons": 0}], "unpaired_electrons_tried_in_either_method": [0, 2], "starts": {"HSE06": 2, "r²SCAN": 47}, "largest_force_ev_per_angstrom": 0.011, "relaxed_positions_of_atoms_that_moved_over_0.15_angstrom": {"Hf31": [0.27, 3.52, 2.19], "Hf34": [1.32, 5.85, 10.47], "O68": [1.2, 6.87, 1.29], "O81": [8.21, 4.49, 9.18], "O88": [10.49, 5.44, -0.91], "O94": [9.97, 5.02, 7.34], "C113": [10.15, 4.79, 10.92]}}, {"charge": "−3", "unpaired_electrons": 1, "carriers": "on or beside the defect", "lowest_of_the_charges_tried_at_fermi_levels": "above 3.88 eV and below 4.17 eV", "formation_energy_in_r2scan_ev": 13.08, "correction_included_in_hse06_ev": 0.98, "bonds_of_the_added_C": "Al at 1.88, Al at 1.89, Hf at 2.09, Hf at 2.59 Å", "atoms_with_most_spin": [{"atom": "C113", "spin": 0.7}], "other_minima": [{"uncorrected_energy_over_this_in_hse06_ev": 0.42, "unpaired_electrons": 1}], "unpaired_electrons_tried_in_either_method": [1], "starts": {"HSE06": 2, "r²SCAN": 46}, "largest_force_ev_per_angstrom": 0.028, "relaxed_positions_of_atoms_that_moved_over_0.15_angstrom": {"Al5": [8.96, 6.32, 8.66], "Al9": [3.28, 3.19, 1.38], "Al18": [2.05, 9.94, 9.5], "Al24": [6.0, 6.24, 8.03], "Hf34": [1.33, 6.08, 10.27], "Hf37": [10.65, 7.97, 0.62], "Hf39": [0.87, 0.33, 0.63], "O45": [9.23, 10.48, 8.06], "O46": [0.1, 1.74, 9.71], "O47": [1.49, 11.33, 8.34], "O53": [6.8, 5.54, 6.71], "O55": [1.85, 2.05, 1.35], "O58": [2.5, 1.85, 5.8], "O63": [9.9, 9.98, 0.51], "O65": [8.58, 7.74, 0.45], "O67": [-0.65, 6.76, 10.17], "O68": [1.31, 6.82, 1.26], "O79": [2.64, 0.7, 10.29], "O83": [5.27, 8.99, 0.35], "O85": [7.28, 7.08, 8.94], "O88": [10.3, 3.44, 0.21], "O96": [0.89, 9.39, 2.07], "O101": [2.05, 4.49, 1.52], "O104": [9.83, 7.05, 2.69], "O107": [2.18, 7.6, 3.67], "O110": [8.41, 10.37, 2.98], "O112": [2.73, 9.01, 10.93], "C113": [11.24, 9.27, 9.73]}}, {"charge": "−4", "unpaired_electrons": 0, "carriers": "on or beside the defect", "lowest_of_the_charges_tried_at_fermi_levels": "above 4.17 eV", "formation_energy_in_r2scan_ev": 16.42, "correction_included_in_hse06_ev": 1.94, "bonds_of_the_added_C": "Al at 1.85, Al at 1.88, Hf at 2.03, Hf at 2.33 Å", "unpaired_electrons_tried_in_either_method": [0], "starts": {"HSE06": 1, "r²SCAN": 25}, "largest_force_ev_per_angstrom": 0.035, "relaxed_positions_of_atoms_that_moved_over_0.15_angstrom": {"Al5": [8.9, 6.27, 8.67], "Al13": [4.71, 5.23, 10.7], "Hf32": [2.09, 2.55, 9.19], "Hf34": [1.19, 6.51, 10.07], "Hf37": [10.67, 8.01, 0.59], "Hf39": [0.91, 0.41, 0.68], "O44": [1.7, 6.63, 7.94], "O47": [1.34, 11.19, 8.4], "O53": [6.79, 5.55, 6.71], "O55": [1.89, 2.06, 1.36], "O65": [8.57, 7.83, 0.43], "O67": [-0.88, 6.5, 10.33], "O68": [1.26, 6.77, 1.29], "O69": [3.23, 6.35, 10.54], "O72": [2.96, 9.23, 8.13], "O81": [8.33, 4.6, 9.33], "O83": [5.3, 8.99, 0.37], "O85": [7.25, 7.04, 8.97], "O88": [10.28, 3.34, 0.22], "O101": [2.07, 4.41, 1.76], "O112": [2.77, 9.02, 11.01], "C113": [11.42, 8.58, 9.58]}}]}